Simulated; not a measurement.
{"formula": "LaNi", "space_group": "Cmcm", "property": "relaxed structure and ground state", "method": {"name": "r²SCAN+D4", "program": "dft", "in_general": "The crystal is relaxed with density functional theory in a plane-wave PAW code, using r²SCAN+D4, with spin. That is r²SCAN, a meta-GGA functional, with the D4 correction for dispersion forces. DFT starts from a learned potential's guess (PET-MAD or PET-OMat) where that lies near the starting structure, and from the starting structure too where the guess goes far. A few collinear magnetic orders are tried wherever a moment survives, and the relaxation keeps the starting symmetry unless such an order lowers it. All this is at 0 K, for perfectly ordered crystals, without zero-point energy, spin–orbit coupling or a Hubbard U. D4 adds an attraction between pairs of atoms, whose strength goes by their elements, their numbers of neighbours and their estimated charges, and a term for triples. For many elements the pairs' strength can change abruptly with the number of neighbours, which put steps of up to 40 meV per atom in the energies of their measured crystals as we scaled the cells. Such steps turned up with Be, Na, Mg, K, Ca, Cr, Mn, Fe, Co, Ni, Rb, Sr, Tc, Ru, Pd, In, Sn, Cs, Ba, Eu, Re, Os, Tl and Pb, though seldom with some of them. Smaller ones, of up to about 7 meV per atom, also turned up with some of the other elements, most often Mo and W."}, "notes": ["The dispersion term of r²SCAN+D4 can change abruptly with an atom's number of neighbours. As we scaled measured crystals' cells, this put steps of up to 12 meV per atom in the energies of some with Ni. We didn't check this crystal or its elements' references for such a step. One could make its cell and energy wrong."], "structure": {"cell": {"a": 3.8, "b": 10.959, "c": 4.316}, "sites": [["La", "4c", 0, 0.133, 0.25], ["Ni", "4c", 0, 0.4254, 0.25]], "relaxed_in": "r²SCAN+D4", "starting_structure": "a calculated one from the Materials Project", "before_relaxation": {"space_group": "Cmcm", "cell": {"a": 3.81, "b": 10.904, "c": 4.363}, "sites": [["La", "4c", 0, 0.1335, 0.25], ["Ni", "4c", 0, 0.4272, 0.25]]}}, "values": {"volume_Å3_per_atom": 22.47, "density_g_per_cm3": 7.3, "formation_energy_eV_per_atom": -0.248, "band_gap_eV": 0.0, "magnetic_order": "none"}, "notes_on_the_results": {"notes": ["Relaxed LaNi: space group Cmcm, 4 atoms in the primitive cell, 22.47 Å³ per atom, 7.30 g/cm³", "Neighbours: La has 7 Ni (4 at 2.95, 2 at 2.96 and 1 at 3.20 Å) and 8 La (2 at 3.63, 2 at 3.80 and 4 at 3.85 Å). Ni has 2 Ni at 2.71 Å and 7 La (4 at 2.95, 2 at 2.96 and 1 at 3.20 Å).", "Formation energy: −0.248 eV per atom, from double hcp La (space group P6_3/mmc) and ferromagnetic fcc Ni (space group Fm-3m).", "Magnetism: no moments. No lower state came from starting with parallel or opposed spins.", "Band gap (r²SCAN+D4): none, so it is a metal. The density of states at the Fermi level, averaged over about 0.1 eV, is 0.79 per eV per atom."]}, "run_times": {"this_calculation": ["r²SCAN+D4 single point, 11 runs: from 7 s (4 atoms, 420 k-points, light settings) to 38 s (8 atoms, 192 k-points, spin-polarised, light settings) on 4 vCPUs, summing to 3.6 min.", "r²SCAN+D4 relaxation (4 atoms, 400 k-points, 6 steps): 17 s on 4 vCPUs (AMD EPYC).", "r²SCAN+D4 relaxation (4 atoms, 2,352 k-points, 7 steps): 14 s on 16 vCPUs (AMD EPYC).", "r²SCAN+D4 single point with band energies (4 atoms, 480 k-points, bands at 369 k-points): 11 s on 4 vCPUs (AMD EPYC).", "Together these used 20 vCPU-minutes."]}}